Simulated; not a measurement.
{"material": "amorphous SiO₂/largely crystalline HfO₂ with an oxide layer of 75% Ba and 25% Yb", "family": "dipole layers between amorphous silica and largely crystalline hafnia", "design": {"dopant": "Yb", "codopant": "Ba", "share": 75}, "added_cations_1e14_per_cm2": {"Ba": 5.44, "Yb": 1.81}, "method": "Learned potentials made this structure. NEP89 quenched the two films, and PET-MAD relaxed them, and then, with every mass set to 25 u, melted the middle of the stack at 5000 K, held it at 3200 K for 4.5 ps, cooled it to 1400 K in 9 ps and then to 100 K, and relaxed it. r²SCAN in VASP at 420 eV (PAW, Γ point, dipole correction) then relaxed it for up to 12 steps, towards 0.12 eV/Å. Atoms tagged 0 stayed where the potentials put them, and those tagged 2 moved as one body. A threshold shift is the vacuum step of a blank, which is the same stack with a layer of HfO₂, less this stack's. The learned potential is poor for open 4f shells, so it melted Lu in place of Yb, and only the DFT relaxation tells the two apart. There Yb is trivalent, with its 4f electrons held in the core, so their levels are left out of the gap. Our DFT code has no PAW file of Eu, Gd or Yb with 4f in the core, so VASP calculated these cells. The undoped ones are our DFT code's.", "check_against_measurements": "This method missed its check: for six elements, differences between mean shifts were 0.32 V off, where 0.25 was allowed and predicting no change gives 0.44. That supports a large change's direction, and not its size. The other quantities are unchecked. No measured shift was compared for Ba. No measured shift was compared for Yb.", "limits": "There is no silicon channel, gate metal or fixed charge, and the layer was put at the interface by hand. The potentials have no explicit long-range electrostatics. PET-MAD's energies favour large dipoles more than r²SCAN's do, so it probably exaggerates differences between layers. The slab's free faces can set its gap. The melt's height is fixed by an assumed volume for each oxide, which the added thickness mostly repeats.", "note": "This is one small glass. Its step scatters from glass to glass by 0.6 to 1.2 V, depending on the layer, so only the mean of many is a prediction. A state's shares are of its weight inside VASP's PAW spheres, and another division would give other shares.", "zero_of_the_shifts": "The blank only adds HfO₂ to HfO₂, which should shift nothing, yet its vacuum step lies 0.26 ± 0.05 V from that of the stack with no layer, for an unknown cause. So the zero of these shifts is unsure by about that much, and those from the blank were mostly more negative than the measured ones.", "threshold_shift_of_all_cells_V": {"mean": -1.179, "standard_error": 0.086, "cells": 127, "mean_from_the_stack_with_no_layer": -0.911}, "r2SCAN": {"vacuum_step_hafnia_less_silica_eV": -0.459, "slab_gap_eV": 3.943, "highest_filled_state_shares": {"O": 0.88, "Si": 0.0, "Hf": 0.04, "Ba": 0.01, "Yb": 0.07}, "lowest_empty_state_shares": {"O": 0.16, "Si": 0.02, "Hf": 0.82, "Ba": 0.0, "Yb": 0.0}, "threshold_shift_V": -1.1, "largest_force_left_eV_per_angstrom": 0.49, "dopants": {"Ba": {"effective_coordination_number": 5.73, "oxygen_bond_angstrom": 2.724, "share_of_its_oxygens_on_Si": 0.89, "share_of_its_oxygens_on_Hf": 0.18}, "Yb": {"effective_coordination_number": 4.85, "oxygen_bond_angstrom": 2.175, "share_of_its_oxygens_on_Si": 0.5, "share_of_its_oxygens_on_Hf": 0.5}}, "Si_O_Si_bridges": 40, "oxygens_on_one_Si": 16, "O_O_bonds": 0}, "structure_from_the_learned_potentials": {"cell_angstrom": [10.5, 10.5, 29.0], "elements": "O O Si O O O O Si Si O O Si O O O Si O O Si Si Si O O Si O O O Si O O Si Si O O O O O Si Si O O O Si Si O O Si O O Si O O O O O O O O O Si O Si Si O O O O Si Si O O Si O Hf O Hf O Hf Hf O O Hf Hf O O O O Hf O O O O O O O Hf O Hf O Hf O Hf O O Hf O O Hf O O O Hf O Hf O O O O O Hf O O O Hf O O O O Hf Hf O Hf Hf Hf O O O Hf O O O O O Hf O Ba Ba O O Yb Ba O O Ba Ba O O O Yb Ba O", "tags": "01110100010100111001001000001100110001001010111011101010000110101111011111221112112122221122211211111212211122222222111112111212122112122221122211111111111111111", "positions_angstrom": [[2.293, 9.936, 7.044], [3.51, 8.471, 13.065], [1.123, 9.296, 15.907], [8.56, 3.509, 14.051], [10.026, 10.475, 7.249], [9.623, 8.645, 10.996], [7.614, 9.796, 5.94], [3.198, 8.731, 6.449], [0.568, 2.601, 8.517], [4.571, 5.236, 12.451], [9.346, 1.275, 5.152], [9.475, 4.436, 15.134], [1.461, 1.271, 8.524], [9.196, 4.045, 5.283], [2.422, 8.429, 16.464], [6.718, 6.243, 9.596], [5.693, 7.079, 10.626], [6.15, 9.936, 8.096], [1.002, 10.329, 7.943], [5.943, 5.913, 11.87], [3.392, 6.002, 7.326], [3.493, 7.612, 7.602], [5.084, 2.735, 13.009], [0.441, 7.893, 5.649], [5.853, 1.203, 6.134], [0.282, 7.858, 7.291], [1.754, 5.787, 7.392], [6.083, 5.442, 6.591], [8.151, 6.973, 9.626], [5.287, 0.091, 10.497], [0.398, 6.431, 8.101], [9.341, 2.633, 6.073], [6.683, 4.974, 10.657], [3.604, 3.431, 10.761], [2.081, 8.043, 5.377], [0.166, 2.857, 6.975], [4.703, 9.292, 5.968], [2.947, 4.482, 9.681], [6.062, 10.117, 6.479], [10.09, 9.16, 5.068], [2.619, 3.711, 13.286], [6.029, 2.026, 8.595], [8.973, 2.035, 13.447], [9.2, 10.286, 5.844], [1.003, 9.41, 9.3], [1.512, 3.739, 9.201], [0.329, 9.673, 10.768], [9.614, 5.577, 7.505], [10.252, 0.641, 10.88], [3.959, 3.668, 12.369], [9.71, 2.607, 9.456], [6.267, 6.156, 8.034], [2.635, 5.862, 10.38], [4.55, 5.86, 6.124], [2.794, 0.46, 13.722], [10.116, 6.56, 5.137], [7.469, 5.895, 5.818], [5.995, 3.833, 6.595], [8.076, 2.392, 7.052], [6.24, 0.554, 9.329], [1.092, 0.377, 16.005], [9.087, 5.544, 5.929], [8.977, 1.534, 10.46], [3.85, 4.76, 8.295], [1.536, 9.501, 11.801], [8.502, 2.211, 11.847], [9.448, 6.252, 11.959], [2.3, 9.496, 13.286], [6.465, 2.39, 7.077], [7.822, 0.645, 9.805], [0.204, 6.617, 9.666], [9.43, 7.066, 10.625], [6.455, 4.656, 20.242], [8.086, 0.712, 19.893], [4.742, 0.538, 21.923], [8.234, 1.8, 23.502], [9.919, 10.094, 20.246], [1.264, 5.83, 19.844], [3.109, 3.368, 18.305], [6.48, 2.951, 23.93], [6.789, 2.516, 16.652], [6.433, 8.713, 18.19], [9.98, 4.386, 22.399], [2.758, 3.117, 16.416], [4.741, 5.788, 21.917], [9.987, 0.51, 23.876], [1.23, 0.544, 21.918], [4.736, 7.048, 23.499], [9.972, 3.359, 16.273], [1.148, 8.826, 14.284], [9.989, 8.201, 23.929], [8.237, 8.516, 22.115], [4.738, 8.515, 22.11], [6.525, 9.859, 20.122], [8.159, 7.557, 18.2], [4.734, 1.8, 23.502], [8.458, 2.243, 18.687], [4.769, 6.022, 19.666], [8.344, 10.155, 18.184], [6.538, 3.274, 18.552], [4.695, 9.998, 18.253], [1.231, 1.801, 23.5], [2.846, 7.107, 19.566], [1.231, 3.268, 22.109], [1.233, 7.051, 23.495], [1.256, 9.531, 18.496], [2.918, 1.865, 19.835], [9.975, 3.588, 18.277], [6.49, 0.51, 23.873], [4.734, 3.262, 22.107], [2.983, 5.758, 23.861], [9.986, 9.638, 22.402], [8.229, 5.794, 21.918], [2.982, 4.381, 22.396], [8.231, 3.267, 22.111], [1.225, 5.791, 21.915], [1.271, 4.725, 18.201], [3.021, 4.636, 20.242], [4.827, 7.437, 17.982], [9.815, 8.744, 18.436], [10.186, 7.146, 19.642], [2.984, 8.198, 23.927], [3.073, 9.844, 20.264], [4.694, 0.817, 19.787], [9.99, 4.601, 20.234], [6.484, 5.759, 23.875], [6.424, 7.159, 19.922], [6.484, 8.2, 23.932], [3.186, 8.681, 18.339], [6.489, 9.634, 22.404], [8.242, 0.543, 21.92], [1.344, 0.566, 19.82], [8.153, 6.085, 19.717], [6.482, 4.385, 22.401], [4.782, 2.194, 18.307], [9.981, 2.952, 23.929], [2.984, 0.509, 23.869], [8.235, 7.048, 23.503], [2.983, 2.95, 23.927], [4.788, 4.674, 18.158], [8.143, 4.729, 18.277], [1.236, 8.518, 22.105], [9.98, 5.76, 23.871], [2.987, 9.634, 22.402], [0.254, 5.13, 14.421], [5.452, 0.286, 13.075], [2.5, 6.237, 14.654], [6.714, 6.438, 13.132], [8.135, 0.862, 14.181], [7.83, 0.765, 16.324], [6.15, 4.343, 15.01], [6.438, 1.912, 20.123], [0.611, 2.04, 18.76], [3.516, 8.352, 10.351], [0.413, 4.206, 11.874], [10.243, 8.597, 16.46], [8.39, 5.517, 15.583], [0.069, 2.004, 13.521], [1.772, 2.041, 14.849], [8.757, 7.562, 14.25], [6.697, 9.495, 16.348]]}, "structure_after_r2SCAN": {"cell_angstrom": [10.5, 10.5, 29.0], "elements": "O O Si O O O O Si Si O O Si O O O Si O O Si Si Si O O Si O O O Si O O Si Si O O O O O Si Si O O O Si Si O O Si O O Si O O O O O O O O O Si O Si Si O O O O Si Si O O Si O Hf O Hf O Hf Hf O O Hf Hf O O O O Hf O O O O O O O Hf O Hf O Hf O Hf O O Hf O O Hf O O O Hf O Hf O O O O O Hf O O O Hf O O O O Hf Hf O Hf Hf Hf O O O Hf O O O O O Hf O Ba Ba O O Yb Ba O O Ba Ba O O O Yb Ba O", "tags": "01110100010100111001001000001100110001001010111011101010000110101111011111221112112122221122211211111212211122222222111112111212122112122221122211111111111111111", "positions_angstrom": [[2.293, 9.936, 7.044], [3.737, 8.525, 12.863], [1.476, 9.279, 15.794], [8.835, 3.514, 13.988], [10.026, 10.475, 7.249], [9.74, 8.624, 11.076], [7.614, 9.796, 5.94], [3.198, 8.731, 6.449], [0.568, 2.601, 8.517], [4.695, 5.195, 12.367], [9.346, 1.275, 5.152], [9.719, 4.471, 15.066], [1.461, 1.271, 8.524], [9.196, 4.045, 5.283], [2.826, 8.421, 16.255], [6.784, 6.311, 9.563], [5.738, 7.118, 10.582], [6.15, 9.936, 8.096], [1.002, 10.329, 7.943], [6.024, 5.976, 11.83], [3.392, 6.002, 7.326], [3.493, 7.612, 7.602], [5.239, 2.69, 12.862], [0.441, 7.893, 5.649], [5.853, 1.203, 6.134], [0.282, 7.858, 7.291], [1.754, 5.787, 7.392], [6.083, 5.442, 6.591], [8.187, 7.106, 9.569], [5.295, 0.11, 10.497], [0.398, 6.431, 8.101], [9.341, 2.633, 6.073], [6.814, 5.058, 10.631], [3.696, 3.396, 10.664], [2.081, 8.043, 5.377], [0.166, 2.857, 6.975], [4.703, 9.292, 5.968], [2.964, 4.466, 9.675], [6.062, 10.117, 6.479], [10.09, 9.16, 5.068], [2.751, 3.674, 13.162], [6.029, 2.026, 8.595], [9.199, 2.029, 13.392], [9.2, 10.286, 5.844], [1.017, 9.38, 9.267], [1.522, 3.736, 9.191], [0.411, 9.67, 10.756], [9.614, 5.577, 7.505], [10.285, 0.617, 10.808], [4.093, 3.614, 12.256], [9.706, 2.609, 9.427], [6.267, 6.156, 8.034], [2.651, 5.834, 10.404], [4.55, 5.86, 6.124], [3.039, 0.497, 13.573], [10.116, 6.56, 5.137], [7.469, 5.895, 5.818], [5.995, 3.833, 6.595], [8.076, 2.392, 7.052], [6.255, 0.562, 9.331], [1.433, 0.371, 15.93], [9.087, 5.544, 5.929], [9.011, 1.53, 10.44], [3.85, 4.76, 8.295], [1.686, 9.577, 11.708], [8.613, 2.221, 11.836], [9.381, 6.216, 11.907], [2.529, 9.543, 13.139], [6.465, 2.39, 7.077], [7.829, 0.651, 9.818], [0.216, 6.601, 9.666], [9.444, 7.085, 10.613], [6.808, 4.518, 19.982], [8.622, 0.67, 19.591], [5.134, 0.384, 21.654], [8.626, 1.646, 23.233], [10.263, 9.703, 20.048], [1.645, 5.589, 19.602], [3.566, 3.328, 18.002], [6.872, 2.797, 23.662], [6.875, 2.496, 16.3], [6.821, 8.625, 18.037], [10.372, 4.231, 22.131], [3.202, 3.148, 16.127], [5.133, 5.634, 21.649], [10.379, 0.355, 23.607], [1.622, 0.389, 21.65], [5.128, 6.893, 23.23], [10.342, 3.389, 16.148], [1.431, 8.868, 14.162], [10.381, 8.046, 23.66], [8.629, 8.362, 21.847], [5.131, 8.36, 21.842], [6.936, 9.778, 19.888], [8.499, 7.407, 18.016], [5.127, 1.646, 23.233], [8.606, 1.999, 17.999], [5.156, 5.91, 19.439], [8.734, 9.986, 17.978], [6.868, 3.162, 18.259], [5.066, 9.911, 18.041], [1.623, 1.646, 23.232], [3.148, 6.912, 19.241], [1.623, 3.113, 21.841], [1.625, 6.897, 23.227], [1.603, 9.379, 18.278], [3.065, 1.67, 19.224], [10.204, 3.368, 18.182], [6.882, 0.355, 23.605], [5.126, 3.108, 21.838], [3.375, 5.604, 23.592], [10.379, 9.483, 22.134], [8.622, 5.639, 21.65], [3.374, 4.227, 22.128], [8.623, 3.112, 21.843], [1.617, 5.637, 21.647], [1.607, 4.248, 18.122], [3.466, 4.477, 19.984], [5.202, 7.364, 17.856], [10.169, 8.542, 18.247], [10.587, 6.877, 19.31], [3.376, 8.044, 23.658], [3.455, 9.713, 20.033], [5.077, 0.698, 19.548], [10.328, 4.442, 20.023], [6.876, 5.604, 23.606], [6.806, 7.027, 19.756], [6.876, 8.045, 23.664], [3.556, 8.576, 18.15], [6.882, 9.479, 22.136], [8.634, 0.388, 21.652], [1.623, 0.375, 19.613], [8.521, 5.95, 19.51], [6.874, 4.23, 22.133], [5.149, 2.115, 18.164], [10.374, 2.798, 23.66], [3.376, 0.354, 23.601], [8.628, 6.894, 23.234], [3.375, 2.795, 23.658], [5.211, 4.62, 17.864], [8.551, 4.546, 18.114], [1.628, 8.363, 21.836], [10.372, 5.605, 23.602], [3.379, 9.479, 22.133], [0.44, 5.245, 14.319], [5.666, 0.254, 13.095], [2.774, 6.268, 14.331], [6.737, 6.558, 13.099], [8.401, 0.83, 14.116], [8.026, 0.754, 16.223], [6.306, 4.377, 14.837], [6.901, 1.778, 19.818], [0.133, 1.68, 19.296], [3.649, 8.48, 10.23], [0.468, 4.264, 11.834], [10.623, 8.488, 16.291], [8.582, 5.498, 15.522], [0.297, 1.971, 13.396], [2.037, 2.058, 14.691], [8.886, 7.586, 14.243], [7.032, 9.369, 16.185]]}, "run_times": ["melt and quench of 2 cells with the learned potential PET-MAD, 64 runs (161 atoms): 2,278 to 5,481 s each on 4 vCPUs (AMD EPYC, Intel Xeon).", "r²SCAN relaxation in VASP, 127 runs (161 atoms): 1,347 to 9,140 s each on 16 vCPUs (AMD EPYC, Intel Xeon).", "HSE06 single point in VASP, 4 runs (161 atoms): 1,898 to 2,344 s each on 16 vCPUs (AMD EPYC)."]}